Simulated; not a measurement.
{"subject": "Diffusion of one Pt adatom at a B step (with a triangular microfacet) of Hf(0001)", "series": ["Adatoms at a B step (with a triangular microfacet) of Hf(0001), in which the adatom changes", "Pt adatoms at a B step (with a triangular microfacet) of metals' close-packed faces, in which the substrate's metal changes"], "substrate": "The cell has Hf₁₀₈ and one adatom, in 9.48 × 22.45 Å at 90°, and is 26.1 Å high. It was cut from the hcp crystal (a = 3.160 Å in PBEsol, and r²SCAN+rVV10's c/a of 1.577), with close-packed rows along x, and its lowest 54 atoms are held. The slab is the vicinal (1 0 -1 8) face, whose straight steps have no kinks and lie only four or five rows apart. The clean slab was relaxed in each semilocal method, also from one random shake, which found nothing lower by over 0.02 eV. No other reconstruction was tried, whatever the real face does.", "method": {"PBEsol": "Plane-wave PAW in the DFT code, with a cutoff of 420 eV (the middle of a smooth one), 4 × 2 k-points shifted off Γ, Gaussian smearing of 0.15 eV extrapolated to zero, and a dipole correction. Sites and saddles were run without spin, unless a test of each found a lower magnetic state. Each site and saddle is converged to 0.03 eV/Å on DFT's own forces, and each saddle's DFT curvature along its path is negative or nearly zero, unless a doubt says otherwise. Forces had an SCF tolerance of 1e-6 eV an atom, which is looser than the default. Each energy had the default, and the program's search for lower electronic states. In a magnetic slab that search keeps the order of the slab's moments.", "r²SCAN+rVV10": "Converged in the same way at its own lattice constant (+0.8%), with a cutoff of 570 eV. Its points began at PBEsol's, and it had no search of its own for other sites or paths.", "RPBE": "Converged in the same way at its own lattice constant (+2.3%), with a cutoff of 420 eV. Its points began at PBEsol's, and it had no search of its own for other sites or paths.", "search": "The learned potential PET-MAD-S v1.6.0 and then PET-OMAD-S v1.0.0, corrected to this case's 41 PBEsol points, proposed the structures. From 23 unlike places it found 9 sites and traced 7 paths between sites, and 1 exchange with one surface atom, of which DFT followed the lowest if it came within about 0.6 eV of the hops. Every energy here is DFT's, but which sites a saddle joins, and the stability of each point in other directions, rest on that corrected potential.", "left_out": "The energies have no zero-point or thermal part, and no spin–orbit coupling. The cell is neutral, and the surface has no defects but those named."}, "known_errors": ["Against 5 measured barriers along steps, r²SCAN+rVV10's median error is 35% (0.27 eV), and against 10 measured Ehrlich–Schwoebel barriers it is 0.15 eV (120% of their mean size), with 0.68 eV the worst. PBEsol's are 39% and 136%, and RPBE's 30% and 98%. Always guessing the median measured value would err by 18% and 0.05 eV (44%), so both miss our marks. It was noticed afterwards that one measured descent probably counts from a trap at the step's brink. Counted so, r²SCAN+rVV10's median error falls to 0.10 eV (85%), which still misses. Real steps have kinks, at which descent can be easier. On flat faces, mostly of metals, r²SCAN+rVV10's barriers have a median error of 26% against 87 measurements, which misses our mark of 20%.", "Against 26 measured adsorption energies of metal atoms, nearly all on metals, r²SCAN+rVV10's median error is 26% (0.53 eV; always guessing the measured median gives 15%), and it binds too strongly in 21. That misses our mark of 10%.", "A harder search from other starts, begun on another potential, was made for 7 random cases of this sort (1 slower one had not ended, and may do worse). It changed none of 27 barriers by over 0.03 eV, and 1 more had a value in only one of the searches. Rearranged structures are only met by chance, and it met one over 0.1 eV below the usual search's lowest in none of those cases.", "In 4 random cases at steps, one more layer with a finer k-mesh and more vacuum changed barriers by a mean of 0.02 eV (4% of their mean size) and at most 0.05 eV, and adsorption energies by a mean of 0.01 eV (1% or less of their mean size) and at most 0.01 eV. It changed one case's Ehrlich–Schwoebel barriers by more, from +0.09 to -0.06 eV by a hop, and from -0.07 to -0.16 by exchange. Wider terraces weren't tried. "], "meanings": "An adsorption energy is from the clean slab and the free atom, and is negative where the atom binds. The terrace's hop runs along the step, between the first and second rows behind the edge's own. A barrier for descending counts from the lowest site at the brink, or from the terrace's if the brink has none. An Ehrlich–Schwoebel barrier is the descent's saddle less that of the terrace's hop. In an exchange the adatom takes the place of an atom of the edge, and pushes it out to the step's foot. Exchange on the terrace and along the foot isn't covered, though on some (100) faces it is the terrace's easier move.", "doubts": ["Some of these results are doubtful; see the notes after them."], "energies_eV": {"barrier for hopping on the terrace": {"PBEsol": 0.325, "r²SCAN+rVV10": 0.297, "RPBE": 0.329}, "barrier for hopping along the step's foot": {"PBEsol": 0.193, "r²SCAN+rVV10": 0.267, "RPBE": 0.211}, "barrier for descending by a hop": {"PBEsol": 1.557, "r²SCAN+rVV10": 1.551, "RPBE": 1.344}, "Ehrlich–Schwoebel barrier, by a hop": {"PBEsol": 1.197, "r²SCAN+rVV10": 1.139, "RPBE": 0.962}, "barrier for descending by exchange": {"PBEsol": 0.679, "r²SCAN+rVV10": 0.751, "RPBE": 0.852}, "Ehrlich–Schwoebel barrier, by exchange": {"PBEsol": 0.319, "r²SCAN+rVV10": 0.34, "RPBE": 0.47}, "energy at the step's foot, from the terrace": {"PBEsol": -0.418, "r²SCAN+rVV10": -0.512, "RPBE": -0.221}, "adsorption energy at the step's foot": {"PBEsol": -8.428, "r²SCAN+rVV10": -8.297, "RPBE": -7.111}}, "agreement_between_methods": ["The barrier for hopping along the step's foot spans 0.074 eV among these 3 methods, or 33% of their mean size.", "The adsorption energy at the step's foot spans 1.317 eV among these 3 methods, or 17% of their mean size.", "Of descent by a hop and descent by exchange, descent by exchange is lower in PBEsol, r²SCAN+rVV10 and RPBE.", "They agree on the sign of each energy that more than one of them gives."], "rates_per_second": {"about": "At 25, 100, 250 and 400 °C, for crossing one copy of that saddle from the site that its barrier counts from, by transition-state theory with no tunnelling or recrossing. Every method takes PBEsol's prefactors, which treat the adatom alone, on a held slab, as a quantum harmonic oscillator. The prefactors haven't been checked against measurements, and an error of 0.1 eV in a barrier changes a rate 49-fold at 25 °C and 5.6-fold at 400 °C.", "hopping on the terrace": {"prefactor": "2.0e12, 2.0e12, 2.0e12, 2.0e12 (from vibrations of 2.3, 2.4 and 4.3 THz at the site, and 2.9 and 4.1 THz across the saddle)", "PBEsol": "6.5e6, 8.2e7, 1.5e9, 7.4e9", "r²SCAN+rVV10": "1.9e7, 2.0e8, 2.8e9, 1.2e10", "RPBE": "5.6e6, 7.3e7, 1.4e9, 6.9e9", "fastest_over_slowest": "3.5, 2.7, 2, 1.7"}, "hopping along the step's foot": {"prefactor": "1.3e12, 1.3e12, 1.3e12, 1.3e12 (from vibrations of 1.9, 2.3 and 3.6 THz at the site, and 3.4 and 3.6 THz across the saddle)", "PBEsol": "6.9e8, 3.1e9, 1.7e10, 4.5e10", "r²SCAN+rVV10": "3.9e7, 3.1e8, 3.4e9, 1.3e10", "RPBE": "3.4e8, 1.8e9, 1.2e10, 3.3e10", "fastest_over_slowest": "18, 10, 5.2, 3.6"}, "descending by a hop": {"prefactor": "2.3e12, 2.3e12, 2.3e12, 2.3e12 (from vibrations of 2.4, 2.5 and 4.4 THz at the site, and 2.7 and 4.1 THz across the saddle)", "PBEsol": "1.1e-14, 2.1e-9, 2.3e-3, 5.0e0", "r²SCAN+rVV10": "1.4e-14, 2.5e-9, 2.6e-3, 5.5e0", "RPBE": "4.3e-11, 1.6e-6, 2.5e-1, 2.0e2", "fastest_over_slowest": "4.0e3, 7.5e2, 1.1e2, 39"}, "descending by exchange": {"prefactor": "2.0e12, 2.0e12, 2.0e12, 2.0e12 (assumed to be that for hopping on the terrace, so these rates may be tenfold off or more)", "PBEsol": "6.7e0, 1.4e3, 5.8e5, 1.7e7", "r²SCAN+rVV10": "4.1e-1, 1.5e2, 1.2e5, 4.8e6", "RPBE": "8.0e-3, 6.3e0, 1.2e4, 8.4e5", "fastest_over_slowest": "8.4e2, 2.2e2, 46, 20"}}, "sites_and_saddles_in_PBEsol": {"terrace site": {"nearest_neighbours_A": "1 Hf at 2.57, 2 Hf at 2.58", "distance_beyond_the_edge's_row_A": -3.58, "height_over_the_edge's_row_A": 1.92, "most_displaced_atom_of_the_slab": "Hf, by 0.05 Å", "adatom's_Hirshfeld_moment_muB": 0.0, "change_in_the_work_function_eV": -0.01, "atoms_around_the_adatom_A": "Pt 0.00 0.00 0.00; Hf 0.00 -1.41 -2.15; Hf 1.58 1.34 -1.54; Hf -1.58 1.34 -1.54; Hf 3.16 -1.41 -2.15; Hf -3.16 -1.41 -2.15; Hf 0.00 3.96 -1.09"}, "saddle on the terrace": {"energy_over_the_terrace_site_eV": 0.325, "nearest_neighbours_A": "2 Hf at 2.53, 1 Hf at 2.82", "distance_beyond_the_edge's_row_A": -4.15, "height_over_the_edge's_row_A": 1.88, "most_displaced_atom_of_the_slab": "Hf, by 0.23 Å", "adatom's_Hirshfeld_moment_muB": 0.0, "change_in_the_work_function_eV": 0.0, "adatom's_rough_share_of_the_motion_along_the_path": 0.85, "atoms_around_the_adatom_A": "Pt 0.00 0.00 0.00; Hf 1.11 -0.93 -2.08; Hf -0.60 2.00 -1.44; Hf -1.96 -0.81 -1.85; Hf 2.55 1.83 -1.34; Hf -0.52 0.55 -4.15"}, "site at the brink": {"energy_over_the_terrace_site_eV": -0.035, "nearest_neighbours_A": "2 Hf at 2.56, 1 Hf at 2.58", "distance_beyond_the_edge's_row_A": -0.8, "height_over_the_edge's_row_A": 1.85, "most_displaced_atom_of_the_slab": "Hf, by 0.08 Å", "adatom's_Hirshfeld_moment_muB": 0.0, "change_in_the_work_function_eV": 0.05, "atoms_around_the_adatom_A": "Pt 0.00 0.00 0.00; Hf 1.59 1.24 -1.58; Hf -1.59 1.24 -1.58; Hf 0.00 -1.45 -2.13; Hf 3.17 -1.38 -2.10; Hf -3.17 -1.38 -2.10"}, "saddle of the descent by a hop": {"energy_over_the_terrace_site_eV": 1.522, "nearest_neighbours_A": "2 Hf at 2.50", "distance_beyond_the_edge's_row_A": 1.23, "height_over_the_edge's_row_A": 1.54, "most_displaced_atom_of_the_slab": "Hf, by 0.08 Å", "adatom's_Hirshfeld_moment_muB": 0.0, "change_in_the_work_function_eV": 0.15, "adatom's_rough_share_of_the_motion_along_the_path": 0.92, "atoms_around_the_adatom_A": "Pt 0.00 0.00 0.00; Hf -1.62 -0.81 -1.72; Hf 1.62 -0.81 -1.72; Hf 0.00 0.52 -3.93; Hf 0.00 -3.50 -2.29; Hf -1.59 3.17 -3.23; Hf 1.58 3.18 -3.23"}, "saddle of the descent by exchange": {"energy_over_the_terrace_site_eV": 0.644, "nearest_neighbours_A": "1 Hf at 2.54, 1 Hf at 2.59, 1 Hf at 2.77, 1 Hf at 2.78", "distance_beyond_the_edge's_row_A": -1.03, "height_over_the_edge's_row_A": 1.24, "most_displaced_atom_of_the_slab": "Hf, by 1.05 Å, with its neighbours 1 Pt at 2.54, 1 Hf at 2.83, 1 Hf at 2.87, 1 Hf at 3.10, 1 Hf at 3.14, 1 Hf at 3.32 Å", "adatom's_Hirshfeld_moment_muB": 0.0, "change_in_the_work_function_eV": 0.09, "adatom's_rough_share_of_the_motion_along_the_path": 0.35, "atoms_around_the_adatom_A": "Pt 0.00 0.00 0.00; Hf -0.56 2.32 -0.88; Hf 1.34 -1.62 -1.51; Hf -1.99 -1.33 -1.38; Hf 2.32 1.17 -1.00; Hf -0.33 0.12 -3.35; Hf -3.54 1.36 -1.00"}, "site at the step's foot": {"energy_over_the_terrace_site_eV": -0.418, "nearest_neighbours_A": "1 Hf at 2.55, 2 Hf at 2.75, 2 Hf at 2.82", "distance_beyond_the_edge's_row_A": 2.25, "height_over_the_edge's_row_A": -0.37, "most_displaced_atom_of_the_slab": "Hf, by 0.14 Å", "adatom's_Hirshfeld_moment_muB": 0.0, "change_in_the_work_function_eV": 0.09, "atoms_around_the_adatom_A": "Pt 0.00 0.00 0.00; Hf 0.00 -0.93 -2.37; Hf 1.56 -2.26 -0.08; Hf -1.57 -2.26 -0.08; Hf 1.56 1.77 -1.55; Hf -1.56 1.77 -1.55; Hf 3.20 -0.92 -2.24; Hf -3.21 -0.92 -2.24"}, "saddle along the step's foot": {"energy_over_the_terrace_site_eV": -0.225, "nearest_neighbours_A": "2 Hf at 2.57, 1 Hf at 2.60, 1 Hf at 2.98", "distance_beyond_the_edge's_row_A": 2.2, "height_over_the_edge's_row_A": -0.49, "most_displaced_atom_of_the_slab": "Hf, by 0.30 Å", "adatom's_Hirshfeld_moment_muB": 0.0, "change_in_the_work_function_eV": 0.07, "adatom's_rough_share_of_the_motion_along_the_path": 0.76, "atoms_around_the_adatom_A": "Pt 0.00 0.00 0.00; Hf -1.06 -0.88 -2.17; Hf 0.57 -2.50 0.15; Hf 0.60 1.97 -1.58; Hf 2.09 -0.84 -1.95; Hf -2.51 1.71 -1.39; Hf -2.56 -2.24 0.00"}}, "clean_surface": {"work_function_eV": {"PBEsol": 4.03, "r²SCAN+rVV10": 4.02, "RPBE": 3.82}, "largest_Hirshfeld_moment_of_an_atom_muB": {"PBEsol": 0.0, "r²SCAN+rVV10": 0.84, "RPBE": 0.0}}, "free_atom": {"moment_muB": {"PBEsol": 2.0, "r²SCAN+rVV10": 2.0, "RPBE": 2.0}, "has_fractional_occupations_in": ["PBEsol"]}, "notes_on_the_results": {"doubts": ["For the saddle of the descent by a hop and site at the step's foot, the program warned in RPBE that it couldn't rule out a lower magnetic state.", "The clean slab is magnetic in r²SCAN+rVV10 (up to 0.84 μB on an atom), but not in PBEsol and RPBE. That magnetism may be an error of the functional, which its values then carry."]}, "run_times": ["r²SCAN+rVV10 relaxation of a bulk metal in the DFT code (2 atoms): 16 s on 8 vCPUs (AMD EPYC).", "r²SCAN+rVV10 relaxation of a clean slab (108 atoms): 656 s on one H100.", "PBEsol relaxation of a bulk metal in the DFT code (2 atoms): 10 s on 8 vCPUs (AMD EPYC).", "PBEsol relaxation of a clean slab, 2 runs (108 atoms): 37 to 56 s each on one H100.", "search for sites and paths on the learned potential PET-MAD-S v1.6.0 (109 atoms): 633 s on 8 vCPUs (AMD EPYC).", "PBEsol single points that steer the search in the DFT code, 8 runs (109 atoms): 20 to 48 s each on one H100.", "search for sites and paths on the learned potential PET-OMAD-S v1.0.0, corrected to the DFT points so far, 4 runs (109 atoms): 209 to 609 s each on 8 vCPUs (AMD EPYC).", "PBEsol points that settle a minimum, and its search for lower states, in the DFT code, 5 runs (109 atoms): 66 to 91 s each on one H100.", "PBEsol points that settle a saddle, and its search for lower states, in the DFT code, 4 runs (109 atoms): 82 to 105 s each on one H100.", "PBEsol single point of a clean slab, with the search for lower states, in the DFT code (108 atoms): 53 s on one H100.", "PBEsol states of a free atom in the DFT code (1 atoms): 16 s on 8 vCPUs (AMD EPYC).", "PBEsol single points for the adatom's vibrations in the DFT code, 6 runs (109 atoms): 47 to 52 s each on one H100.", "r²SCAN+rVV10 single point of a clean slab, with the search for lower states, in the DFT code (108 atoms): 274 s on one H100.", "r²SCAN+rVV10 states of a free atom in the DFT code (1 atoms): 323 s on 8 vCPUs (AMD EPYC).", "r²SCAN+rVV10 points that settle a minimum, and its search for lower states, in the DFT code, 3 runs (109 atoms): 353 to 394 s each on one H100.", "r²SCAN+rVV10 points that settle a saddle, and its search for lower states, in the DFT code, 4 runs (109 atoms): 392 to 647 s each on one H100.", "RPBE relaxation of a bulk metal in the DFT code (2 atoms): 22 s on 8 vCPUs (AMD EPYC).", "RPBE relaxation of a clean slab, 2 runs (108 atoms): 85 to 247 s each on one H100.", "RPBE single point of a clean slab, with the search for lower states, in the DFT code (108 atoms): 235 s on one H100.", "RPBE states of a free atom in the DFT code (1 atoms): 24 s on 8 vCPUs (AMD EPYC).", "RPBE points that settle a minimum, and its search for lower states, in the DFT code, 3 runs (109 atoms): 209 to 335 s each on one H100.", "RPBE points that settle a saddle, and its search for lower states, in the DFT code, 4 runs (109 atoms): 224 to 277 s each on one H100."]}